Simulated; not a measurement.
{"formula": "BaPt2In5", "space_group": "Immm", "property": "Bader charges", "method": {"name": "r²SCAN, with Bader's analysis of the density", "program": "our DFT code", "known_error": "In our tests on over 100 crystals, our DFT code's and VASP's mean charges of an element differed by 0.01 e in the median, and by about 0.3 e at most, in perchlorates, where our DFT code's match a calculation with all the electrons."}, "notes": ["A Bader charge is not an oxidation state: in a salt it's usually smaller, and in an alloy it also counts how the atoms share the space.", "Our own script averages the atoms' charges, and gives any maximum of the density on a bond between two like atoms of a non-metal or metalloid to those atoms.", "Electrons between the atoms, as in an electride, count as an atom's unless the density has a maximum there.", "The values leave out spin–orbit coupling."], "values": {"mean_charges_e": {"Ba": 1.3, "Pt": -1.38, "In": 0.29}, "mean_basin_volumes_Å3": {"Ba": 28.1, "Pt": 26.9, "In": 22.8}}, "structure": {"cell": {"a": 4.461, "b": 7.974, "c": 11.002}, "sites": [["Ba", "2a", 0, 0, 0], ["Pt", "4j", 0.5, 0, 0.2623], ["In", "2d", 0.5, 0, 0.5], ["In", "8l", 0, 0.1946, 0.3445]], "relaxed_in": "r²SCAN", "starting_structure": "a calculated one from the Alexandria database"}, "ground_state": {"method": "r²SCAN", "program": "our DFT code", "energy_above_hull_meV_per_atom": 0, "magnetic_order": "none"}, "run_times": {"this_property": ["Our DFT code, r²SCAN single point with Bader charges (8 atoms, 540 k-points): 44 s on 4 vCPUs (Intel Xeon)."]}}